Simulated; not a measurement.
{"step": "Ru(Me-amd)2* + H* → Ru(Me-amd)* + HMe-amd*", "abbreviations": {"HMe-amd": "N,N'-dimethylacetamidine, C4H10N2", "Me-amd": "N,N'-dimethylacetamidinate, C4H9N2"}, "face": "Ru(10-11)", "about": "Part of a network of reactions for the thermal atomic layer deposition of Ru on itself. The slab was cut from the crystal at rev-vdW-DF2's lattice (a = 2.711, c = 4.276 Å), and is 6.5 Å thick, with its lowest 50% of atoms held. In rev-vdW-DF2 its surface energy is 10% above that of the lowest face that was tried, (0001). In rev-vdW-DF2's tests of this slab with Cl, CO and an adatom, a finer k-mesh than the energies' moved an energy of adsorption by up to 0.02 eV (1.0%), a wider cell (where the site was the same) by 0.008 eV (0.4%), and more held layers by 0.09 eV (4.8%), where the percentages are of those energies' mean size.", "method": "Plane-wave PAW DFT in our DFT code. rev-vdW-DF2 made the structures and vibrations, from starts that learned potentials proposed, and r²SCAN+rVV10, optB88-vdW and RPBE are single points on those structures. optB88-vdW is close kin to rev-vdW-DF2, so their agreement shows little, and RPBE has no dispersion, so it binds large fragments too weakly. A star marks what is adsorbed. Each fragment is alone in its cell on a clean face, where a film that grows is crowded and rough. Energies are electronic, with no zero-point energy unless they say so. The slab is Ru96, with its lowest 48 atoms held, in a cell of 1.59 nm² by 25 Å, with a dipole correction. Its k-mesh is 2×2 shifted for structures and 2×2 shifted for energies, which are extrapolated from a Gaussian smearing of 0.2 eV. Each energy had a search for lower electronic states. rev-vdW-DF2's also tested for a magnet, and the other methods have spin only where it found one. Wavenumbers are with the slab held still, so by the reduced mass the stretch of a bond to one of its atoms is too low, by up to about half where that atom is much the lighter. Reactants and products are each at their lowest found, and apart, from runs that aren't among those timed here. Atoms count as bonded within 1.22 times the sum of their covalent radii plus 0.1 Å, and hollows of different stacking aren't told apart.", "search": "The learned potential PET-MAD began 64 scans, and refined the lowest. Another learned potential climbed from 32 copies of the lowest tops. DFT tried 1 of the lowest paths, and a lower one may exist. Moves between sites and conformers are taken to be faster than the step. One calculator jumped between all these structures, which is the likely cause of any warning on its trajectory's energy.", "known_errors": ["Against 15 barriers of small molecules on Ru, Rh, Ir and NiAl, derived from measurements (three are those of functionals that match molecular beams, one of them RPBE), the mean absolute error was 0.41 eV (46% of the mean size) in rev-vdW-DF2, 0.50 (55%) in r²SCAN+rVV10, 0.35 (39%) in optB88-vdW and 0.16 (18%) in RPBE. On average rev-vdW-DF2 put the 7 from the gas 0.56 eV (77%) too low, the 5 splittings on the surface 0.29 eV (31%) too low and the 3 recombinations 0.28 eV (22%) too high. In rev-vdW-DF2, 29 differences between them of over 0.2 eV (0.87 on average) were 58% off, and 86% had the right sign. So rev-vdW-DF2 missed our pass mark (0.2 eV and 25%, with differences under 50% off and 85% right in sign). RPBE met it. Trends between faces are barely tested. No measured case had a halogen, a precursor or a large ligand, or was on Mo or a silicide.", "In all 26 whole reactions that were checked against tabulated enthalpies (of metal halides, carbonyls and RuO₄), all four methods put the way from the gaseous precursor to the film too far uphill, by a mean 1.6 to 1.9 eV a molecule (47% to 57% of the mean size). Their spread doesn't show this error, and how it's shared among the steps is unknown.", "A random 162 steps were searched again on PET-MAD alone, about three times as hard and from another seed. In rev-vdW-DF2 its top was over 0.1 eV lower (about 14% of a typical barrier) in 24, and that much higher in 11. Only 10 of the lower ones were converged saddles that lead to the products, and those were at most 0.5 eV lower.", "As a test of the program alone, VASP made r²SCAN+rVV10 single points on the same structures for 1099 steps of smaller fragments without spin. Its barriers differed from our DFT code's by a mean 0.004 eV (0.6% of their mean size), and by at most 0.03."], "outcome": "The top is a saddle that was converged on DFT's forces, with a negative curvature along its mode. DFT relaxations from its two sides gave the structures before and after it. Those could stop at 0.05 eV/Å, so either may be a shelf and no true minimum. It's the highest point of a path of several stages, not all of which DFT followed.", "reaction_energy_eV": {"rev-vdW-DF2": 0.53, "r²SCAN+rVV10": 0.55, "optB88-vdW": 0.47, "RPBE": 0.27, "range": "0.28 eV, 62% of their mean size (0.08 eV without RPBE)", "signs": "agree"}, "in_rev-vdW-DF2": {"apart": {"Ru(Me-amd)2*": "Ru to 4 Ru; N to 1 Ru (×4); C to 1 Ru (×2)", "H*": "H to 3 Ru", "Ru(Me-amd)*": "Ru to 4 Ru; N to 1 Ru; C to 1 Ru; N to 2 Ru", "HMe-amd*": "N to 2 Ru; C to 1 Ru; N to 1 Ru"}, "along_the_path": {"before": {"eV_against_the_top_on_the_structures_mesh": -0.75, "parting_Ru1–N21_Å": 2.1, "forming_N27–H32_Å": 1.04, "bonded": "Ru to 4 Ru; N to 1 Ru (×4); C to 1 Ru (×2)"}, "top": {"eV_against_the_top_on_the_structures_mesh": 0.0, "parting_Ru1–N21_Å": 3.17, "forming_N27–H32_Å": 1.06, "bonded": "Ru to 4 Ru; N to 1 Ru (×4); C to 1 Ru"}, "after": {"eV_against_the_top_on_the_structures_mesh": -0.38, "parting_Ru1–N21_Å": 3.49, "forming_N27–H32_Å": 1.04, "bonded": "Ru to 4 Ru; N to 1 Ru (×3); C to 1 Ru (×2); N to 2 Ru"}}, "at_the_top": {"bonds_to_the_slab_Å": {"Ru1–Ru(s)": [2.38, 2.53, 2.57, 2.67], "N6–Ru(s)": [2.09], "C7–Ru(s)": [2.13], "N12–Ru(s)": [2.1], "N21–Ru(s)": [2.12], "N27–Ru(s)": [2.24]}, "own_bonds_Å": {"Ru1–N6": 2.18, "C2–N6": 1.46, "N6–C7": 1.47, "C7–C8": 1.51, "Ru1–N12": 2.1, "C7–N12": 1.47, "N12–C13": 1.46, "C17–N21": 1.47, "N21–C22": 1.32, "C22–C23": 1.5, "C22–N27": 1.41, "N27–C28": 1.47}, "bader_charge_e": -0.49, "bader_charges_e": {"Ru1": 0.26, "C2": 0.33, "N6": -0.97, "C7": 0.45, "C8": 0.01, "N12": -0.96, "C13": 0.32, "C17": 0.3, "N21": -1.1, "C22": 0.89, "C23": 0.02, "N27": -1.04, "C28": 0.3}, "work_function_eV": {"clean": 5.2, "with_it": 3.6}, "d_band_centre_of_the_bonded_atoms_when_clean_eV": -1.38, "largest_move_of_a_slab_atom_Å": 0.21, "wavenumbers_cm-1": "41i 71 84 95 102 108 119 130 136 137 163 165 170 185 210 220 233 241 248 269 272 303 307 319 325 331 350 367 392 454 488 491 535 557 605 716 743 818 860 961 986 997 1003 1010 1056 1060 1061 1065 1072 1091 1100 1112 1116 1135 1139 1195 1292 1341 1347 1349 1370 1373 1377 1391 1395 1397 1403 1404 1406 1415 1416 1427 1429 1431 1438 1444 1493 2644 2823 2839 2853 2885 2906 2918 2919 2921 2928 2980 2980 3001 3002 3005 3018 3020 3034 3047"}}, "notes": ["Whatever has over nine atoms other than H is in a wider cell than the rest. Each energy is taken against its own cell's clean slab."], "run_times": ["a search for a fragment's poses with the learned potential PET-MAD (127 atoms): 993 s on 16 vCPUs (AMD EPYC).", "a search for a step's saddles with the learned potential PET-MAD (128 atoms): 7,572 s on 16 vCPUs (Intel Xeon).", "rev-vdW-DF2 search for a saddle and its ends in our DFT code, with the learned potential PET-MAD choosing the steps, 2 runs (128 atoms): 1,121 to 2,026 s each on 16 vCPUs (AMD EPYC).", "rev-vdW-DF2 relaxation of a slab in our DFT code (96 atoms): 107 s on 16 vCPUs (Intel Xeon).", "rev-vdW-DF2 single point on a slab in our DFT code, with a search for lower electronic states, 3 runs (96 to 128 atoms): 45 to 1,067 s each on 16 vCPUs (AMD EPYC, Intel Xeon).", "r²SCAN+rVV10 single point on a slab in our DFT code, with a search for lower electronic states, 2 runs (96 to 128 atoms): 422 to 824 s each on 16 vCPUs (Intel Xeon).", "optB88-vdW single point on a slab in our DFT code, with a search for lower electronic states, 2 runs (96 to 128 atoms): 58 to 85 s each on 16 vCPUs (AMD EPYC).", "RPBE single point on a slab in our DFT code, with a search for lower electronic states, 2 runs (96 to 128 atoms): 39 to 98 s each on 16 vCPUs (AMD EPYC, Intel Xeon).", "searches for saddles and their ends with a learned potential, and not DFT (128 atoms): 27 s on one shared H100.", "rev-vdW-DF2 force constants of an adsorbate by finite differences in our DFT code, 6 runs (128 atoms): 956 to 1,733 s each on 16 vCPUs (AMD EPYC, Intel Xeon)."]}